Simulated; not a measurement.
{"formula": "LaAu4Ge2", "space_group": "Cmmm", "property": "relaxed structure and formation energy", "method": {"name": "r²SCAN", "program": "dft", "known_error": "On alloys and other crystals with few anions or none in our tests, it missed measured formation enthalpies by 0.05 eV per atom and volumes by 1.5% on average. Its competing phases and elements may have used any of our builds. Put on one zero, their energies agreed within 0.13 meV per atom in nine of ten, but about one magnetic run in fifty ended in another state."}, "notes": ["A learned potential took the relaxation's first steps, and DFT finished it. No distortion of lower symmetry was looked for, except any that an order of spins or orbitals brings, so the crystal may be unstable against one.", "The values with spin–orbit coupling rest on a further run, with no atom moved. All the others leave it out.", "The hull is built from a list of measured and predicted phases of these elements, in the same method. Most of those were relaxed by a learned potential and then loosely by DFT, which in a few left the potential's cell as it was.", "In our tests the cohesive energies of 22 transition metals missed by 0.4 eV per atom on average, and a compound carries its elements' errors in proportion.", "The states at the Fermi level are averaged over about 0.1 eV.", "A label such as Au1 counts that element's sites, in the structure's order.", "The formation energy is relative to double hcp La, fcc Au and diamond Ge.", "Our list of phases has no other structure of this formula, so none was compared."], "structure": {"cell": {"a": 4.5, "b": 13.901, "c": 4.494}, "sites": [["La", "2a", 0, 0, 0], ["Au", "4i", 0, 0.3187, 0], ["Au", "4j", 0, 0.178, 0.5], ["Ge", "4j", 0, 0.4098, 0.5]], "relaxed_in": "r²SCAN", "before_relaxation": {"source": "a calculated one from the Alexandria database", "space_group": "Cmmm", "cell": {"a": 4.551, "b": 13.963, "c": 4.542}, "sites": [["La", "2a", 0, 0, 0], ["Au", "4i", 0, 0.3193, 0], ["Au", "4j", 0, 0.1773, 0.5], ["Ge", "4j", 0, 0.4101, 0.5]]}}, "values": {"formation_energy_eV_per_atom": -0.462, "energy_above_hull_meV_per_atom": 13, "cohesive_energy_eV_per_atom": 4.09, "band_gap_eV": 0.0, "states_at_fermi_level_per_eV_per_atom": 0.29, "unenhanced_sommerfeld_coefficient_mJ_per_K2_per_mol_of_atoms": 0.69, "density_g_per_cm3": 12.67, "volume_Å3_per_atom": 20.08, "magnetic_order": "none", "formation_energy_with_spin_orbit_eV_per_atom": -0.465, "band_gap_with_spin_orbit_eV": 0.0, "states_at_fermi_level_with_spin_orbit_per_eV_per_atom": 0.3, "dimensions_of_bonding": 3, "is_polar": false, "nearest_neighbours_Å": {"Ge–Ge": 2.51, "Au–Ge": 2.56, "La–Au": 3.34}, "neighbours": {"La": "8 Au (4 at 3.34 and 4 at 3.38 Å) and 8 Ge at 3.42 Å", "Au1": "2 Ge at 2.58 Å (121° apart), 8 Au (2 at 2.95, 2 at 2.98 and 4 at 3.18 Å) and 2 La at 3.38 Å", "Au2": "2 Ge at 2.56 Å (123° apart), 8 Au (2 at 2.98, 2 at 3.01 and 4 at 3.18 Å) and 2 La at 3.34 Å [1 more Ge at 3.22 Å]", "Ge": "1 Ge at 2.51 Å, 4 Au (2 at 2.56 and 2 at 2.58 Å) and 4 La at 3.42 Å [1 more Au at 3.22 Å]"}, "lowest_mixture_of_other_formulas": [{"formula": "La14Au51", "space_group": "P-6", "share_of_atoms": 0.563, "formation_energy_eV_per_atom": -0.712, "structure_is_from": "the Materials Project"}, {"formula": "Ge", "share_of_atoms": 0.286}, {"formula": "LaAu6", "space_group": "C2/c", "share_of_atoms": 0.151, "formation_energy_eV_per_atom": -0.484, "structure_is_by_analogy": true}], "energy_above_that_mixture_meV_per_atom": 13}, "notes_on_the_results": {"notes": ["The relaxed crystal is itself among the listed phases, one from Alexandria.", "No lower state came from starting with parallel spins."]}, "run_times": {"relaxation_and_ground_state": ["The learned potential PET-MAD, first guess at the structure, which DFT may not use (7 atoms): 18 s on 4 vCPUs (Intel Xeon).", "r²SCAN single point, 5 runs (7 atoms): from 6 s (75 k-points, spin-polarised) to 27 s (216 k-points, spin-polarised, light settings) on 4 vCPUs, summing to 74 s.", "r²SCAN relaxation, 2 runs (7 atoms): 20 s (270 k-points, 7 steps) and 69 s (648 k-points, 5 steps) on 4 vCPUs (Intel Xeon).", "r²SCAN single point with band energies (7 atoms, 288 k-points, bands at 261 k-points): 23 s on 4 vCPUs (Intel Xeon 6975P-C).", "r²SCAN single point with density of states (7 atoms, 189 k-points, 1,512-point k-mesh for the density of states): 60 s on 4 vCPUs (AMD EPYC 7571).", "r²SCAN+SOC single point with density of states (7 atoms, 189 k-points, 1,512-point k-mesh for the density of states): 60 s on 4 vCPUs (AMD EPYC 9R45).", "Together these used 22 vCPU-minutes."]}}